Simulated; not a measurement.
{"material": "Pm-3m Sc₃InN(111) on P6₃/mmc Ti₃SiC₂(0001)", "family": "joints between two conductors", "design": {"substrate": "Ti3SiC2", "film": "Sc3InN", "fit": 1}, "method": "One abrupt interface between two stoichiometric slabs in vacuum, at 0 K, with the film strained to the substrate. Indices are on the axes of each space group's standard setting. Each crystal was relaxed beforehand in r²SCAN+rVV10 in VASP. The learned potential PET-MAD ranked its faces and endings, and with D3 chose the arrangement, and but for magnetic metals and some other magnets set the film's thinning and inner displacements and each slab's far face, which DFT holds as they are. r²SCAN+rVV10 in our DFT code (PAW, 480 eV, dipole correction) relaxed up to 6 Å on each side of the interface, and the same atoms of each slab alone, for up to three pairs of endings. The values are those of the pair with the highest work of separation less the cost of its two cuts, which is the potential's less what the bare slabs gain in DFT.", "check_against_measurements": {"summary": "The works were compared with published values for 30 pairs. The 6 pairs of solid elements, whose values rest on estimated surface energies, were 0.27 J/m² off (root mean square), but the 24 of a metal on a carbide, nitride or boride, mostly measured as liquid drops and then raised by 28% (the median by which the solid metals' calculated surface energies exceed their liquids' measured surface tensions), were 1.3 J/m² too high on average, and their differences hardly beat predicting none (1.15 against 1.26 J/m²). The work functions of 41 faces, nearly all of elements, were 0.31 eV off, and 0.11 eV too low on average. Works between other compounds, and the distance, are unchecked. About a fifth of the library was added after this comparison: most of its magnets, ordered alloys and semimetals, every crystal of over 24 atoms, and those with Pr, Nd or a noble gas.", "properties": {"work of separation": {"bar": "missed, with an error in a change of 1.18 J/m², against a bar of 0.45 and 1.44 for predicting no change", "least_change_taken_as_resolved": "1.45 J/m²"}, "contact potential": {"bar": "missed, with an error in a change of 0.41 eV, against a bar of 0.30 and 0.82 for predicting no change", "least_change_taken_as_resolved": "0.45 eV"}}}, "warnings": ["Nothing tests how far the two crystals would react in time, or whether this interface could be grown. Other faces, endings or oxygen contents can give very different values."], "substrate": {"formula": "Ti3SiC2", "space_group": "P6_3/mmc", "lattice_lengths_A": [3.066, 3.066, 17.651], "face": "(0001)", "cells_in_the_ending": 1, "outer_planes_before_relaxing": "Ti, C at 1.1 Å, Ti at 2.4 Å", "on_the_relaxed_bare_face": "each element's outermost atom lies at a depth of 0.0 Å for Ti, 1.0 Å for C and 6.7 Å for Si", "bare_work_function_eV": 4.83}, "film": {"formula": "Sc3InN", "space_group": "Pm-3m", "lattice_lengths_A": [4.453, 4.453, 4.453], "face": "(111)", "cells_in_the_ending": 1, "outer_planes_before_relaxing": "N, Sc₃In at 1.3 Å, N at 2.6 Å", "on_the_relaxed_bare_face": "each element's outermost atom lies at a depth of 0.0 Å for N, 0.8 Å for Sc and 1.0 Å for In", "note": "The lattice lengths are the unstrained crystal's, and the bare levels the strained film's.", "bare_work_function_eV": 4.72}, "fit": "1 cell of Sc₃InN(111) on 4 of Ti₃SiC₂(0001), with [01-1] along [11-20], in 32.6 Å² and 73 atoms; the film is strained by −2.6% and −2.6% in the plane and +1.3% along its normal", "values": {"work_of_separation_J_per_m2": 4.63, "shortest_distance_across_A": 2.17, "contact_potential_eV": -0.11}, "standard_errors": {}, "definitions": {"work_of_separation_J_per_m2": "The energy to part the interface into two relaxed slabs, with the film still strained.", "shortest_distance_across_A": "The shortest distance between an atom of the substrate and one of the film.", "contact_potential_eV": "The film's work function less the substrate's, on the bare faces that join."}, "search": ["the learned potential PET-MAD, with D3's dispersion, relaxed 64 placings of 4 pairs of endings, and has a work of separation of 4.88 J/m² for this one", "Ti₃SiC₂ ends, before relaxing and in one cell of its face, in Ti, C at 1.1 Å, Ti at 2.4 Å", "Sc₃InN ends, before relaxing and in one cell of its face, in N, Sc₃In at 1.3 Å, N at 2.6 Å"], "other_endings": ["in the same DFT with Ti₃SiC₂ ending in Si, Ti at 2.0 Å and Sc₃InN ending in Sc₃In, N at 1.3 Å, Sc₃In at 2.6 Å, which ranks 0.57 J/m² behind: contact potential −1.00 eV and work of separation 3.74 J/m², with a bare work function of 4.97 eV for Ti₃SiC₂, a bare work function of 3.97 eV for Sc₃InN and Sc–Si nearest across (its joined cell's furthest atom, of In, moved 0.14 Å; less sure, for a rearranged bare slab)", "in the same DFT with Sc₃InN ending in Sc₃In, N at 1.3 Å, Sc₃In at 2.6 Å, which ranks 1.09 J/m² behind: contact potential −0.86 eV and work of separation 3.52 J/m², with a bare work function of 3.97 eV for Sc₃InN and In–Ti nearest across (its joined cell's furthest atom, of In, moved 0.08 Å)"], "bonding": "shortest distance across 2.17 Å (N–Ti, the film's atom first); contacts within 1.17 times their covalent radii and 0.7 Å of both atoms' shortest: N–Ti 9.2 per nm² at 2.17 Å, Sc–Ti 9.2 per nm² at 3.20 Å", "structure": {"cell_A": [[6.132, 0.0, 0.0], [-3.066, 5.311, 0.0], [0.0, 0.0, 43.2]], "symbols": "Si Ti C Ti C Ti Si Ti C Ti C Ti Si Ti C Ti C Ti Si Ti C Ti C Ti Si Ti C Ti C Ti Si Ti C Ti C Ti Si Ti C Ti C Ti Si Ti C Ti C Ti Sc Sc Sc In N Sc Sc Sc In N Sc Sc Sc In N Sc Sc Sc In N Sc Sc Sc In N", "substrate_atoms": 48, "positions_from_the_learned_potential_A": [[0.0, 0.01, 7.24], [0.0, 1.77, 9.38], [1.53, 0.88, 10.5], [0.0, 0.0, 11.77], [0.0, 1.77, 13.06], [1.53, 0.89, 14.17], [0.0, 0.0, 16.19], [1.53, 0.89, 18.22], [0.0, 1.77, 19.32], [3.07, 5.29, 20.62], [1.54, 0.88, 21.87], [0.0, 1.77, 22.91], [-1.53, 2.66, 7.24], [-1.53, 4.43, 9.38], [0.0, 3.54, 10.5], [-1.53, 2.66, 11.77], [-1.53, 4.43, 13.06], [0.0, 3.54, 14.17], [-1.53, 2.66, 16.19], [0.0, 3.54, 18.22], [-1.53, 4.42, 19.31], [4.58, 2.66, 20.62], [0.0, 3.55, 21.87], [-1.47, 4.46, 23.0], [3.07, 0.01, 7.24], [3.07, 1.77, 9.38], [4.6, 0.88, 10.5], [3.07, 0.0, 11.77], [3.07, 1.77, 13.06], [4.6, 0.89, 14.17], [3.07, 0.0, 16.19], [4.6, 0.89, 18.22], [3.07, 1.77, 19.31], [0.0, 5.31, 20.58], [4.59, 0.88, 21.87], [3.07, 1.7, 23.0], [1.54, 2.66, 7.24], [1.53, 4.43, 9.38], [3.07, 3.54, 10.5], [1.53, 2.66, 11.77], [1.53, 4.43, 13.06], [3.07, 3.54, 14.17], [1.53, 2.66, 16.19], [3.07, 3.54, 18.22], [1.53, 4.42, 19.31], [1.55, 2.66, 20.62], [3.07, 3.54, 21.92], [1.47, 4.47, 23.0], [0.0, 0.04, 35.91], [1.5, 2.64, 35.91], [-1.49, 2.64, 35.91], [3.07, 0.0, 35.96], [0.0, 1.77, 34.61], [-0.0, 3.54, 33.32], [4.6, 0.89, 33.32], [1.53, 0.89, 33.32], [3.07, 3.54, 33.33], [0.0, 5.31, 32.02], [3.07, 1.77, 30.73], [-1.53, 4.43, 30.74], [1.53, 4.43, 30.73], [-0.0, 1.77, 30.73], [3.06, 3.54, 29.44], [3.07, 5.31, 28.15], [1.53, 2.66, 28.15], [4.59, 2.66, 28.14], [-0.0, 5.31, 28.15], [-0.0, 1.77, 26.89], [0.0, 3.51, 25.54], [4.62, 0.9, 25.54], [1.52, 0.9, 25.55], [3.07, 3.54, 25.52], [-0.0, 5.31, 24.34]], "relaxed_positions_A": [[0.0, 0.01, 7.24], [0.0, 1.77, 9.38], [1.53, 0.88, 10.5], [0.0, 0.0, 11.77], [0.0, 1.77, 13.06], [1.53, 0.89, 14.17], [0.0, 0.0, 16.19], [1.53, 0.89, 18.22], [0.0, 1.77, 19.31], [3.07, 5.29, 20.59], [1.53, 0.89, 21.86], [0.0, 1.77, 22.89], [-1.53, 2.66, 7.24], [-1.53, 4.43, 9.38], [0.0, 3.54, 10.5], [-1.53, 2.66, 11.77], [-1.53, 4.43, 13.06], [0.0, 3.54, 14.17], [-1.53, 2.66, 16.19], [0.0, 3.54, 18.22], [-1.54, 4.42, 19.32], [4.58, 2.66, 20.59], [0.0, 3.54, 21.86], [-1.48, 4.46, 23.0], [3.07, 0.01, 7.24], [3.07, 1.77, 9.38], [4.6, 0.88, 10.5], [3.07, 0.0, 11.77], [3.07, 1.77, 13.06], [4.6, 0.89, 14.17], [3.07, 0.0, 16.19], [4.6, 0.89, 18.22], [3.07, 1.77, 19.32], [-0.0, 5.31, 20.59], [4.6, 0.89, 21.86], [3.06, 1.71, 23.0], [1.54, 2.66, 7.24], [1.53, 4.43, 9.38], [3.07, 3.54, 10.5], [1.53, 2.66, 11.77], [1.53, 4.43, 13.06], [3.07, 3.54, 14.17], [1.53, 2.66, 16.19], [3.07, 3.54, 18.22], [1.54, 4.42, 19.32], [1.55, 2.66, 20.59], [3.07, 3.54, 21.93], [1.48, 4.46, 22.99], [0.0, 0.04, 35.94], [1.5, 2.63, 35.94], [-1.49, 2.63, 35.94], [3.07, 0.0, 35.99], [0.0, 1.77, 34.64], [0.0, 3.54, 33.35], [4.6, 0.88, 33.35], [1.53, 0.88, 33.35], [3.07, 3.54, 33.36], [0.0, 5.31, 32.05], [3.07, 1.77, 30.76], [-1.53, 4.43, 30.77], [1.53, 4.43, 30.76], [0.0, 1.77, 30.76], [3.07, 3.54, 29.47], [3.07, 5.31, 28.17], [1.54, 2.66, 28.17], [4.6, 2.66, 28.17], [0.0, 5.31, 28.18], [-0.0, 1.77, 26.89], [0.0, 3.52, 25.56], [4.62, 0.89, 25.56], [1.52, 0.89, 25.56], [3.07, 3.54, 25.55], [-0.0, 5.31, 24.33]], "largest_force_eV_per_A": 0.008}, "run_times": ["structure search with the learned potential PET-MAD and D3 (73 atoms): 186 s on 16 vCPUs (AMD EPYC).", "r²SCAN+rVV10 relaxation of a slab in our DFT code, 7 runs (25 to 73 atoms): 56 to 402 s each on 16 vCPUs (AMD EPYC, Intel Xeon).", "r²SCAN+rVV10 single point of a slab in our DFT code, 7 runs (25 to 73 atoms): 26 to 187 s each on 16 vCPUs (AMD EPYC, Intel Xeon)."]}